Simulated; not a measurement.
{"step": "CH3CHCHC* → CH2CHCHC* + H*", "face": "RhAl(110)", "about": "Part of a network of reactions for the thermal atomic layer deposition of RhAl on itself. The slab was cut from the crystal at rev-vdW-DF2's lattice (a = 2.990 Å), and is 6.4 Å thick, with its lowest 50% of atoms held and Al and Rh outermost. In rev-vdW-DF2 it had the lowest surface energy of 8 endings of 5 low-index faces that aren't polar, each in its smallest cell, at chemical potentials midway between those of the film's equilibria with its two neighbouring solids. In rev-vdW-DF2's tests of this slab with Cl, CO and an adatom, a finer k-mesh than the energies' moved an energy of adsorption by up to 0.04 eV (2.3%), a wider cell (where the site was the same) by 0.009 eV (0.5%), and more held layers by 0.06 eV (3.7%), where the percentages are of those energies' mean size.", "method": "Plane-wave PAW DFT in our DFT code. rev-vdW-DF2 made the structures and vibrations, from starts that learned potentials proposed, and r²SCAN+rVV10, optB88-vdW and RPBE are single points on those structures. optB88-vdW is close kin to rev-vdW-DF2, so their agreement shows little, and RPBE has no dispersion, so it binds large fragments too weakly. A star marks what is adsorbed. Each fragment is alone in its cell on a clean face, where a film that grows is crowded and rough. Energies are electronic, with no zero-point energy unless they say so. The slab is Al32Rh32, with its lowest 32 atoms held, in a cell of 1.01 nm² by 25 Å, with a dipole correction. Its k-mesh is 2×2 shifted for structures and 3×3 for energies, which are extrapolated from a Gaussian smearing of 0.2 eV. Each energy had a search for lower electronic states. rev-vdW-DF2's also tested for a magnet, and the other methods have spin only where it found one. Wavenumbers are with the slab held still, so by the reduced mass the stretch of a bond to one of its atoms is too low, by up to about half where that atom is much the lighter. Reactants and products are each at their lowest found, and apart, from runs that aren't among those timed here. Atoms count as bonded within 1.22 times the sum of their covalent radii plus 0.1 Å, and hollows of different stacking aren't told apart.", "search": "The learned potential PET-MAD began 18 scans and 40 guesses with the bonds half made, and refined the lowest, which it also tried at 24 other places. Another learned potential climbed from 32 copies of the lowest tops. A second search began from a low pose of CH3CHCHC* that DFT had relaxed, and DFT also tried pulling that apart. DFT tried 4 of the lowest paths, and a lower one may exist. Moves between sites and conformers are taken to be faster than the step. One calculator jumped between all these structures, which is the likely cause of any warning on its trajectory's energy.", "known_errors": ["Against 15 barriers of small molecules on Ru, Rh, Ir and NiAl, derived from measurements (three are those of functionals that match molecular beams, one of them RPBE), the mean absolute error was 0.41 eV (46% of the mean size) in rev-vdW-DF2, 0.50 (55%) in r²SCAN+rVV10, 0.35 (39%) in optB88-vdW and 0.16 (18%) in RPBE. On average rev-vdW-DF2 put the 7 from the gas 0.56 eV (77%) too low, the 5 splittings on the surface 0.29 eV (31%) too low and the 3 recombinations 0.28 eV (22%) too high. In rev-vdW-DF2, 29 differences between them of over 0.2 eV (0.87 on average) were 58% off, and 86% had the right sign. So rev-vdW-DF2 missed our pass mark (0.2 eV and 25%, with differences under 50% off and 85% right in sign). RPBE met it. Trends between faces are barely tested. No measured case had a halogen, a precursor or a large ligand, or was on Mo or a silicide.", "A random 162 steps were searched again on PET-MAD alone, about three times as hard and from another seed. In rev-vdW-DF2 its top was over 0.1 eV lower (about 14% of a typical barrier) in 24, and that much higher in 11. Only 10 of the lower ones were converged saddles that lead to the products, and those were at most 0.5 eV lower.", "As a test of the program alone, VASP made r²SCAN+rVV10 single points on the same structures for 1099 steps of smaller fragments without spin. Its barriers differed from our DFT code's by a mean 0.004 eV (0.6% of their mean size), and by at most 0.03."], "outcome": "The top is a saddle that was converged on DFT's forces, with a negative curvature along its mode. DFT relaxations from its two sides gave the structures before and after it. Those could stop at 0.05 eV/Å, so either may be a shelf and no true minimum.", "top_above_the_reactants_eV": {"rev-vdW-DF2": 0.84, "r²SCAN+rVV10": 0.91, "optB88-vdW": 0.85, "RPBE": 0.89, "range": "0.07 eV, 8% of their mean size (0.07 eV without RPBE)"}, "reaction_energy_eV": {"rev-vdW-DF2": 0.03, "r²SCAN+rVV10": -0.05, "optB88-vdW": 0.16, "RPBE": 0.21, "range": "0.26 eV, 231% of their mean size (0.21 eV without RPBE)", "signs": "differ"}, "rates": {"about": "By transition-state theory, at kT/h over the highest in free energy of the top and the two sides, with no tunnelling, diffusion or count of equivalent paths. Where two fragments meet, a constant is per site, and is to be multiplied by both coverages. The adsorbate's atoms vibrate harmonically on a rigid slab, with imaginary modes and those under 50 cm⁻¹ raised to that, which understates the entropy of what is loosely bound.", "°C": [200, 300, 400], "forward": {"rev-vdW-DF2_zero_point_change_to_the_top_eV": -0.19, "rev-vdW-DF2_prefactor_over_the_top_at_300_°C_per_s": "5.1e+12", "log10_rate_constant_per_s": {"rev-vdW-DF2": [5.8, 7.0, 8.0], "r²SCAN+rVV10": [5.0, 6.4, 7.4], "optB88-vdW": [5.7, 6.9, 7.9], "RPBE": [5.2, 6.5, 7.5], "range": [0.8, 0.6, 0.6], "range_without_RPBE": [0.8, 0.6, 0.6]}}, "backward": {"rev-vdW-DF2_zero_point_change_to_the_top_eV": -0.02, "rev-vdW-DF2_prefactor_over_the_top_at_300_°C_per_s": "2.0e+13", "log10_rate_constant_per_s": {"rev-vdW-DF2": [4.9, 6.5, 7.5], "r²SCAN+rVV10": [3.3, 5.1, 6.4], "optB88-vdW": [6.1, 7.4, 8.4], "RPBE": [6.2, 7.5, 8.4], "range": [2.9, 2.4, 2.0], "range_without_RPBE": [2.8, 2.3, 2.0]}}}, "in_rev-vdW-DF2": {"apart": {"CH3CHCHC*": "C to 1 Al and 2 Rh; C to 1 Rh (×2)", "CH2CHCHC*": "C to 1 Al and 2 Rh; C to 1 Al; C to 1 Rh (×2)", "H*": "H to 1 Al and 2 Rh"}, "along_the_path": {"before": {"eV_against_the_top_on_the_structures_mesh": -0.49, "parting_C6–H7_Å": 1.1, "bonded": "C to 1 Al and 2 Rh"}, "top": {"eV_against_the_top_on_the_structures_mesh": 0.0, "parting_C6–H7_Å": 1.52, "bonded": "C to 1 Al and 2 Rh; C to 1 Rh; H to 1 Rh"}, "after": {"eV_against_the_top_on_the_structures_mesh": -0.39, "parting_C6–H7_Å": 2.7, "bonded": "C to 1 Al and 2 Rh; C to 1 Rh; H to 1 Rh"}}, "at_the_top": {"bonds_to_the_slab_Å": {"C1–Al(s)": [1.95], "C1–Rh(s)": [2.04, 2.19], "C2–Rh(s)": [2.41], "H7–Rh(s)": [1.81]}, "own_bonds_Å": {"C1–C2": 1.41, "C2–H3": 1.1, "C2–C4": 1.44, "C4–H5": 1.09, "C4–C6": 1.4, "C6–H8": 1.09, "C6–H9": 1.09}, "bader_charge_e": -0.93, "bader_charges_e": {"C1": -0.87, "C2": -0.06, "H3": 0.03, "C4": -0.03, "H5": 0.04, "C6": -0.08, "H7": -0.06, "H8": 0.04, "H9": 0.05}, "work_function_eV": {"clean": 5.05, "with_it": 4.55}, "d_band_centre_of_the_bonded_atoms_when_clean_eV": -1.61, "largest_move_of_a_slab_atom_Å": 0.22, "wavenumbers_cm-1": "853i 75 157 196 253 312 387 449 473 534 668 737 822 841 941 993 1072 1136 1189 1241 1374 1390 1479 2972 3029 3048 3116", "structure_Å": "C1 0.00 0.00 1.18; C2 -0.83 -0.51 2.19; H3 -1.66 0.07 2.62; C4 -0.54 -1.76 2.83; H5 -1.37 -2.27 3.33; C6 0.71 -2.39 2.80; H7 0.99 -2.95 1.42; H8 0.84 -3.31 3.37; H9 1.60 -1.76 2.74; Al(s) 1.22 -0.92 -0.02; Rh(s) 0.00 1.60 -0.09; Rh(s) -1.60 -0.81 -0.07; Rh(s) 1.84 -3.36 -0.13"}}, "run_times": ["a search for a fragment's poses with the learned potential PET-MAD (73 atoms): 262 s on 16 vCPUs (AMD EPYC).", "a search for a step's saddles with the learned potential PET-MAD, 2 runs (73 atoms): 423 to 476 s each on 16 vCPUs (AMD EPYC, Intel Xeon).", "rev-vdW-DF2 search for a saddle and its ends in our DFT code, with the learned potential PET-MAD choosing the steps, 4 runs (73 atoms): 344 to 2,388 s each on 16 vCPUs (AMD EPYC, Intel Xeon).", "rev-vdW-DF2 relaxation of a slab in our DFT code (64 atoms): 21 s on 16 vCPUs (AMD EPYC).", "rev-vdW-DF2 single point on a slab in our DFT code, with a search for lower electronic states, 3 runs (64 to 73 atoms): 12 to 180 s each on 16 vCPUs (AMD EPYC).", "r²SCAN+rVV10 single point on a slab in our DFT code, with a search for lower electronic states, 2 runs (64 to 73 atoms): 72 to 122 s each on 16 vCPUs (AMD EPYC).", "optB88-vdW single point on a slab in our DFT code, with a search for lower electronic states, 2 runs (64 to 73 atoms): 21 to 39 s each on 16 vCPUs (AMD EPYC).", "RPBE single point on a slab in our DFT code, with a search for lower electronic states, 2 runs (64 to 73 atoms): 18 to 34 s each on 16 vCPUs (AMD EPYC, Intel Xeon).", "searches for saddles and their ends with a learned potential, and not DFT (73 atoms): 32 s on one shared H100.", "rev-vdW-DF2 force constants of an adsorbate by finite differences in our DFT code, 2 runs (73 atoms): 251 to 326 s each on 16 vCPUs (AMD EPYC)."]}